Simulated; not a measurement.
{"formula": "Th11Ru12C18", "space_group": "I-43m", "property": "orbital make-up of the electronic states", "method": {"name": "r²SCAN, with Löwdin's projections of the states", "program": "our DFT code", "known_error": "In our tests on 61 crystals, our DFT code and VASP agreed within 0.05 eV on a centre and 1 point on a share nine times in ten, but another choice of orbitals often changes a share by 10 to 60% of itself, and typically moves a centre by 0.1 eV, or by 0.3 for an early metal's d and 0.7 for a metal's p."}, "notes": ["Our DFT code projects the states on free atoms' orbitals, made orthogonal by Löwdin's method, and our own script averages over energy, so counts and shares are approximate.", "A shell's centre is the mean energy of the middle 80% of its filled states, over all its element's atoms, and its marks are the means around their 10% and 90% points. Its count includes its share of the bonds, so a formally empty shell has one too.", "Energies are from the Fermi level, and states are counted down to −12 eV, or −17 for Th 6d and C 2p. A shell may have gaps between its marks, so its centre is a mean and needn't be a level. Weight in a distant band can pull a mark far out, and the centre too.", "Densities of states are of both spins, and are converged to about 5%, except beside narrow peaks and in dips. Those at the Fermi level are averaged over about 0.1 eV, so beside a steep edge they take in its tail.", "The rest of the states lies in shells that aren't named, such as most elements' outer s, or in no orbital, as between the atoms. Most metals' empty p shells aren't projected on, so their neighbours' counts and shares take in part of that weight.", "The d shell of Th is wide enough to take in part of the neighbours' states, so its weight in the filled states and at the Fermi level can be too high.", "The f shell of Th is empty in the free atom, so its count is mixed in from other states, and its weight in the filled states and at the Fermi level depends much on the projection.", "These states are calculated without spin–orbit coupling, which would split Th 5f and Th 6d."], "structure": {"cell": {"a": 10.8}, "sites": [["Th", "2a", 0, 0, 0], ["Th", "8c", 0.2028, 0.2028, 0.2028], ["Th", "12d", 0.25, 0.5, 0], ["Ru", "24g", 0.0847, 0.0847, 0.7168], ["C", "12e", 0.4346, 0, 0], ["C", "24g", 0.2387, 0.2387, 0.4518]], "relaxed_in": "r²SCAN", "starting_structure": "a measured one from the Crystallography Open Database"}, "values": {"filled_shells": {"Th 6d": {"electrons_per_atom": 2.5, "centre_eV": -3.36, "lower_mark_eV": null, "upper_mark_eV": -0.8}, "Th 5f": {"electrons_per_atom": 0.6, "centre_eV": -2.28, "lower_mark_eV": -6.5, "upper_mark_eV": -0.3}, "Ru 4d": {"electrons_per_atom": 7.0, "centre_eV": -3.23, "lower_mark_eV": -6.7, "upper_mark_eV": -0.8}, "C 2p": {"electrons_per_atom": 3.0, "centre_eV": -4.28, "lower_mark_eV": -7.0, "upper_mark_eV": -1.5}}, "states_at_the_fermi_level_per_eV_per_atom": 0.34, "mean_states_per_eV_per_atom_in_ranges_from_the_fermi_level": {"−1.5 to 0 eV": 0.58, "−0.3 to 0 eV": 0.42, "0 to 0.3 eV": 0.34, "0 to 1.5 eV": 0.62}, "shares_at_the_fermi_level_percent": {"Ru 4d": 39, "Th 6d": 24, "C 2p": 16, "Th 5f": 15, "the rest": 6}, "states_at_the_fermi_level_per_eV_per_atom_of_its_element": {"Th 6d": 0.31, "Th 5f": 0.2, "Ru 4d": 0.45, "C 2p": 0.12}}, "ground_state": {"method": "r²SCAN", "program": "our DFT code", "energy_above_hull_meV_per_atom": 0, "magnetic_order": "none"}, "notes_on_the_results": {"notes": ["Part of Th 6d lies far down, among the s bands, which pull its lower mark down to −9.1 eV, so that isn't given as a value.", "Within 1.5 eV of the Fermi level the density of states, per eV and atom and averaged over about 0.1 eV, is highest (1.04) at +1.40 eV. Within 1.5 eV of the Fermi level it is lowest (0.30) at +0.20 eV."]}, "run_times": {"this_property": ["Our DFT code, r²SCAN single point with density of states (41 atoms, 5×5×5 k-mesh, 9×9×9 k-mesh for the density of states): 4.5 min on 16 vCPUs (Intel Xeon)."]}}